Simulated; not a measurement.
{"material": "amorphous Ge₈Se₉₂", "family": "infrared chalcogenide glasses", "design": {"base": "Se", "second": "Ge", "second_percent": 8, "third": null, "third_percent": 0, "fourth": null, "fourth_percent": 0}, "nominal_atomic_percent": {"Ge": 8.0, "Se": 92.0}, "method": "One cell of this glass, which learned potentials quenched from the melt and DFT then relaxed. One cell's values scatter about the glass's. The melts were cooled under a load, which was chosen to bring six trial glasses near their measured densities. So fast a quench leaves more disorder than a real glass has, and the composition may really crystallise or unmix. VASP then calculated the cells in r²SCAN+rVV10 at one k-point, without spin. A cell counts as relaxed if no force is over 0.15 eV/Å. A learned potential proposes how the ions follow a strain or a field, and directions in which it slides are pinned. That can leave one cell's modulus a fifth too high. The moduli are Voigt's averages, an upper bound. Neighbours are counted within 0.4 Å of the sum of their covalent radii but not across four-membered rings, and their means are over the atoms. The mean bond length averages each kind of bond's median. The formation energy is from the elements' crystals and molecules, whose runs had their own cutoff and k-meshes, with no correction. The electrons' responses are plain r²SCAN's. The spectrum is of independent electrons on a finer mesh, with the empty bands raised by HSE06's shift. Tauc's line is fitted where α is 100,000 to 400,000 per cm. The index is at 1550 nm, from that spectrum alone. The index leaves out the defects' absorption, below the Tauc gap or under 0.25 eV in r²SCAN. A nearly gapless cell's index can be a fifth from the others'.", "check_against_measurements": {"summary": "Against measurements on chalcogenide films and glasses, this method's mean error, and its root-mean-square error in a change, were: density 3% low and 4% (32 cases, and 1 with no value); Young's modulus 14% low and 20% (32 cases); index 7% high and 11% (18 cases); dielectric constant κ 4% high and 24% (8 cases, and 2 with no value); Tauc gap 22% low and 29% (27 cases). Over amorphous materials of all sorts, they were 1% high and 2% for 50 bond lengths, and 1% high and 13% for 53 coordination numbers. Between like materials the Tauc gap did no better than predicting no change. There were too few cases to judge dielectric constant κ. No formation energy or thermal conductivity was compared.", "properties": {"density": {"bar": "met", "least_change_taken_as_resolved": "10%"}, "Young's modulus": {"bar": "missed, with an error in a change of 20%, against a bar of 13% and 44% for predicting no change", "least_change_taken_as_resolved": "22%"}, "refractive index": {"bar": "missed, with an error in a change of 11%, against a bar of 3.5% and 22% for predicting no change", "least_change_taken_as_resolved": "13%"}, "mean bond length": {"bar": "missed, with an error in a change of 2.7% among films, against a bar of 2% and 22% for predicting no change", "least_change_taken_as_resolved": "4%"}, "mean coordination number": {"bar": "missed, with an error in a change of 13% (15% among films), against a bar of 10% and 69% for predicting no change", "least_change_taken_as_resolved": "17%"}}, "failed": {"Tauc gap, between like materials": "an error in a change of 29%, against a bar of 9% and 24% for predicting no change"}}, "atoms_in_the_cell": {"Ge": 8, "Se": 92}, "density_g_per_cm3": 4.209, "youngs_modulus_gpa": 13.627, "mean_coordination": 2.16, "mean_bond_length_angstrom": 2.365, "formation_energy_ev_per_atom": 0.01, "bulk_modulus_gpa": 10.763, "shear_modulus_gpa": 5.286, "failures": [], "structure_from_the_learned_potential": {"cubic_cell_side_angstrom": 14.494, "positions_angstrom": {"Ge": [[0.981, 5.154, 6.581], [13.192, 10.924, 8.097], [7.169, 9.444, 3.054], [9.463, 6.951, 13.691], [4.059, 6.35, 10.836], [3.922, 6.898, 13.861], [12.879, 9.572, 11.291], [13.072, 3.588, 8.258]], "Se": [[9.258, 5.08, 0.668], [11.16, 3.97, 9.563], [5.601, 7.67, 3.186], [1.279, 5.777, 8.89], [2.02, 6.861, 5.357], [2.209, 6.234, 12.33], [8.241, 9.857, 5.149], [5.091, 0.785, 10.202], [6.425, 12.87, 12.373], [7.473, 12.981, 2.871], [7.865, 8.002, 10.549], [0.558, 4.146, 2.869], [3.995, 13.17, 6.731], [8.649, 3.007, 12.062], [5.815, 11.32, 2.505], [11.994, 12.68, 3.38], [6.927, 5.749, 3.27], [8.261, 12.449, 13.696], [2.565, 12.883, 4.849], [10.1, 12.565, 12.107], [14.166, 13.244, 2.661], [0.975, 9.234, 2.451], [9.385, 1.723, 7.024], [10.872, 1.877, 5.223], [13.358, 2.427, 2.955], [5.382, 8.249, 8.094], [12.812, 11.726, 10.284], [7.908, 7.683, 6.067], [13.057, 0.312, 13.356], [10.303, 12.878, 7.1], [13.228, 8.372, 5.298], [14.392, 8.87, 8.345], [2.773, 0.866, 10.392], [9.349, 6.366, 11.372], [1.871, 2.978, 6.031], [9.734, 7.513, 7.491], [12.126, 1.732, 11.778], [5.72, 1.905, 6.858], [5.787, 6.309, 12.497], [2.048, 13.567, 11.734], [14.447, 12.419, 6.765], [12.742, 7.831, 9.663], [3.738, 8.457, 9.822], [6.57, 4.167, 6.825], [9.742, 3.092, 3.559], [9.512, 14.094, 10.468], [4.087, 5.735, 5.882], [9.256, 9.174, 9.101], [4.414, 9.494, 6.391], [11.201, 10.723, 6.778], [4.173, 4.454, 9.431], [10.786, 12.925, 1.4], [0.497, 1.596, 13.886], [8.577, 12.842, 8.71], [2.753, 1.324, 2.51], [3.517, 5.543, 1.272], [13.76, 10.276, 1.107], [6.526, 4.284, 9.163], [5.633, 11.528, 6.341], [3.623, 3.526, 14.491], [6.962, 4.964, 1.062], [2.129, 14.431, 13.912], [11.931, 8.284, 3.361], [3.442, 13.57, 2.809], [0.414, 11.076, 13.759], [7.904, 8.689, 14.134], [7.473, 13.91, 4.996], [3.59, 3.818, 4.616], [13.905, 0.319, 9.305], [9.506, 3.916, 7.872], [10.699, 3.195, 13.082], [0.475, 9.209, 12.329], [4.094, 9.106, 0.264], [0.404, 9.964, 4.545], [0.383, 3.801, 9.796], [0.003, 0.669, 3.992], [13.112, 5.079, 6.432], [9.038, 9.213, 1.644], [13.924, 5.486, 1.36], [11.616, 7.828, 14.194], [8.748, 1.555, 2.102], [3.662, 10.562, 12.97], [7.156, 1.552, 13.317], [5.464, 2.356, 11.972], [4.764, 2.155, 1.456], [11.992, 6.068, 2.612], [11.107, 9.705, 12.837], [10.617, 0.714, 0.906], [13.154, 1.397, 7.365], [5.557, 10.808, 11.617], [5.894, 1.239, 4.673], [1.231, 13.625, 8.348]]}}, "structure_relaxed_by_dft": {"cubic_cell_side_angstrom": 14.574, "positions_angstrom": {"Ge": [[0.922, 5.025, 6.535], [13.476, 11.192, 8.309], [7.459, 9.46, 2.851], [9.418, 6.764, 13.441], [3.983, 6.564, 10.743], [3.647, 7.069, 13.815], [13.121, 9.883, 11.5], [13.037, 3.415, 8.254]], "Se": [[9.386, 5.008, 0.471], [11.33, 4.486, 9.504], [5.819, 7.753, 2.908], [1.006, 5.711, 8.811], [1.731, 6.802, 5.189], [2.021, 6.629, 12.111], [8.47, 9.939, 4.97], [5.367, 1.064, 10.34], [6.534, 12.925, 12.558], [7.777, 12.959, 2.92], [7.763, 8.015, 10.521], [0.224, 4.222, 2.529], [4.075, 13.158, 6.629], [9.492, 2.787, 11.785], [6.109, 11.359, 2.323], [11.817, 12.899, 3.688], [7.017, 5.749, 3.082], [8.315, 12.469, 13.924], [2.556, 13.036, 4.812], [10.261, 12.639, 12.409], [14.07, 13.382, 3.195], [0.429, 9.056, 2.71], [9.546, 1.912, 7.128], [10.869, 1.967, 5.177], [13.353, 2.294, 2.451], [5.535, 8.367, 7.962], [13.106, 12.042, 10.488], [7.994, 7.798, 5.929], [13.288, 0.008, 13.566], [10.353, 12.804, 7.33], [13.256, 8.327, 5.796], [0.322, 9.284, 8.581], [3.071, 1.201, 10.671], [8.691, 5.974, 11.305], [2.251, 3.032, 6.284], [9.757, 7.478, 7.41], [12.998, 1.925, 12.234], [5.737, 1.86, 6.765], [5.556, 6.436, 12.555], [2.221, 13.754, 11.569], [14.451, 12.842, 6.9], [13.302, 8.143, 9.881], [3.95, 8.696, 9.713], [6.562, 4.149, 6.68], [9.634, 3.114, 3.564], [9.581, 14.051, 10.712], [3.934, 5.977, 5.432], [9.451, 8.963, 9.209], [4.483, 9.447, 6.182], [11.472, 10.734, 7.047], [4.14, 4.701, 9.27], [10.898, 13.038, 1.55], [0.669, 0.662, 0.155], [8.695, 12.707, 8.989], [2.808, 1.456, 2.649], [3.165, 5.717, 1.143], [13.184, 9.928, 1.466], [6.529, 4.474, 8.974], [5.658, 11.503, 6.105], [3.352, 3.664, 14.512], [7.097, 4.803, 0.953], [2.295, 13.718, 13.898], [11.653, 8.204, 4.061], [3.388, 13.712, 2.745], [14.333, 11.29, 14.534], [8.065, 8.635, 14.041], [7.603, 13.891, 5.046], [3.553, 3.863, 4.486], [14.243, 0.522, 9.686], [9.632, 4.166, 7.837], [11.292, 3.221, 13.223], [0.432, 9.687, 12.951], [3.807, 9.284, 0.142], [0.142, 9.976, 4.8], [0.512, 3.467, 9.475], [14.339, 0.914, 4.133], [13.212, 4.485, 6.137], [9.316, 9.138, 1.424], [13.229, 5.658, 1.586], [11.706, 7.444, 13.468], [8.741, 1.495, 2.122], [3.642, 10.6, 12.773], [7.748, 1.829, 13.19], [5.981, 2.69, 11.994], [4.631, 2.368, 1.355], [11.616, 6.019, 3.282], [11.095, 9.651, 12.706], [10.649, 0.728, 0.942], [12.478, 1.087, 8.255], [5.71, 10.864, 11.708], [6.034, 1.121, 4.614], [1.325, 14.04, 8.282]]}}, "run_times": ["melt and quench on a learned NEP in LAMMPS, and an anneal on PET-MAD-S 1.6, 6 runs (100 atoms): 702 to 1,463 s each on 4 vCPUs (AMD EPYC, Intel Xeon).", "r²SCAN+rVV10 relaxation in VASP, 6 runs (100 atoms): 547 to 2,781 s each on 16 vCPUs (AMD EPYC, Intel Xeon).", "r²SCAN response to a field in VASP, with no result, 2 runs: 156 to 4,173 s each on 16 vCPUs (AMD EPYC, Intel Xeon).", "r²SCAN+rVV10 elastic constants in VASP, 6 runs (100 atoms): 641 to 1,392 s each on 16 vCPUs (AMD EPYC, Intel Xeon).", "HSE06 levels in VASP, 4 runs (100 atoms): 151 to 530 s each on 16 vCPUs (AMD EPYC, Intel Xeon).", "r²SCAN optical spectrum in VASP, 4 runs (100 atoms): 411 to 711 s each on 16 vCPUs (Intel Xeon).", "r²SCAN response to a field in VASP, 2 runs (100 atoms): 1,929 to 1,934 s each on 16 vCPUs (AMD EPYC, Intel Xeon).", "r²SCAN+rVV10 force constants in VASP, 2 runs (100 atoms): 396 to 436 s each on 16 vCPUs (AMD EPYC, Intel Xeon)."]}